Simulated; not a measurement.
{"series": "Monolayers with I on the site of an anion", "what_changes": "the host", "about": "These values are gathered from the members' own records, and the series may have further members that aren't given here. A pair of members is compared in the methods that have both. The methods disagree on it if two put it in opposite orders, each by more than any stated margin, and it's otherwise too close to tell if one is within that margin. Signs are counted likewise. A percentage is null where the mean size is within the margin. Agreement between methods doesn't show that they're right.", "quantities": [{"quantity": "the neutral defect's formation energy, with every element from its own phase, in eV", "methods_and_checks": ["Plane-wave DFT, of single defects or pairs in free-standing monolayers, in cells of 72 to 252 sites at Γ, with no spin–orbit coupling. Each charge's lowest shape and spin was searched for, and charged cells are corrected to a lone defect. HSE06, r²SCAN+rVV10 and rev-vdW-DF2 are relaxed on their own lattices. The screened hybrid, whose exact exchange follows the sheet's screening, is a single point on HSE06's structure. X_Y is X on a site of Y, v a vacancy, ad an adatom and i an interstitial. The levels missed their lab check, by about 15% of the gap against 12 that were measured on substrates, and ordered those no better than chance. HSE06's type of doping was right in 24 of 26 cases. No formation energy was checked against a measurement."], "members": [{"member": "I_S in MoS₂", "HSE06": 2.33, "r²SCAN+rVV10": 2.35, "rev-vdW-DF2": 2.36}, {"member": "I_S in WS₂", "HSE06": 2.89, "r²SCAN+rVV10": 2.9, "rev-vdW-DF2": 2.82}, {"member": "I_Se in WSe₂", "HSE06": 2.54, "r²SCAN+rVV10": 2.49, "rev-vdW-DF2": 2.36}, {"member": "I_Se in MoSe₂", "HSE06": 2.04, "r²SCAN+rVV10": 2.01, "rev-vdW-DF2": 1.98}, {"member": "I_Te in MoTe₂", "HSE06": 1.15, "r²SCAN+rVV10": 1.17, "rev-vdW-DF2": 1.21}, {"member": "I_N in h-BN", "HSE06": 5.96, "r²SCAN+rVV10": 6.09, "rev-vdW-DF2": 5.88}, {"member": "I_Se in InSe", "note": "A carrier spreads over the cell, so this value depends on the cell's size. In r²SCAN+rVV10 it moves by +0.02 eV from Γ to the zone's boundary. At the charge 0, r²SCAN+rVV10 has another shape or spin than HSE06, and rev-vdW-DF2 starts from that.", "HSE06": 1.6, "r²SCAN+rVV10": 1.65, "rev-vdW-DF2": 1.06}, {"member": "I_S in HfS₂", "note": "A carrier spreads over the cell, so this value depends on the cell's size. In r²SCAN+rVV10 it moves by +0.09 eV from Γ to the zone's boundary.", "HSE06": 1.28, "r²SCAN+rVV10": 1.21, "rev-vdW-DF2": 1.01}, {"member": "I_S in ZrS₂", "note": "A carrier spreads over the cell, so this value depends on the cell's size. In r²SCAN+rVV10 it moves by +0.09 eV from Γ to the zone's boundary.", "HSE06": 0.95, "r²SCAN+rVV10": 0.87, "rev-vdW-DF2": 0.72}, {"member": "I_Se in HfSe₂", "note": "A carrier spreads over the cell, so this value depends on the cell's size. In r²SCAN+rVV10 it moves by +0.10 eV from Γ to the zone's boundary.", "HSE06": 0.92, "r²SCAN+rVV10": 0.82, "rev-vdW-DF2": 0.58}, {"member": "I_Se in PtSe₂", "HSE06": 1.11, "r²SCAN+rVV10": 1.11, "rev-vdW-DF2": 1.05}, {"member": "I_S in PtS₂", "HSE06": 1.24, "r²SCAN+rVV10": 1.28, "rev-vdW-DF2": 1.26}, {"member": "I_S in SnS₂", "note": "In rev-vdW-DF2 a carrier spreads over the cell, unlike in HSE06.", "HSE06": 0.98, "r²SCAN+rVV10": 0.93, "rev-vdW-DF2": 0.6}, {"member": "I_Se in SnSe₂", "note": "A carrier spreads over the cell, so this value depends on the cell's size. In r²SCAN+rVV10 it moves by +0.17 eV from Γ to the zone's boundary.", "HSE06": 0.39, "r²SCAN+rVV10": 0.31, "rev-vdW-DF2": -0.01}, {"member": "I_Se in PdSe₂", "HSE06": 0.99, "r²SCAN+rVV10": 0.9, "rev-vdW-DF2": 0.87}, {"member": "I_Se in GaSe", "HSE06": 2.05, "r²SCAN+rVV10": 2.07, "rev-vdW-DF2": 1.82}, {"member": "I_S in GaS", "HSE06": 2.41, "r²SCAN+rVV10": 2.49, "rev-vdW-DF2": 2.28}, {"member": "I_Te in GaTe", "HSE06": 1.3, "r²SCAN+rVV10": 1.27, "rev-vdW-DF2": 1.06}, {"member": "I_O in SnO", "note": "At the charge 0 the same atoms were 1.3 eV lower as another defect, in HSE06, which isn't counted.", "HSE06": 4.4, "r²SCAN+rVV10": 5.03, "rev-vdW-DF2": 4.74}, {"member": "I_S in SnS", "note": "At the charge 0, r²SCAN+rVV10 has another shape or spin than HSE06, and rev-vdW-DF2 starts from that.", "HSE06": 1.46, "r²SCAN+rVV10": 1.54, "rev-vdW-DF2": 1.35}, {"member": "I_Se in SnSe", "note": "A carrier spreads over the cell, so this value depends on the cell's size.", "HSE06": 1.27, "r²SCAN+rVV10": 1.29, "rev-vdW-DF2": 1.01}, {"member": "I_S in GeS", "HSE06": 1.5, "r²SCAN+rVV10": 1.62, "rev-vdW-DF2": 1.54}, {"member": "I_Se in GeSe", "HSE06": 1.38, "r²SCAN+rVV10": 1.39, "rev-vdW-DF2": 1.32}, {"member": "I_S in MoSSe", "HSE06": 2.1, "r²SCAN+rVV10": 2.14, "rev-vdW-DF2": 2.16}, {"member": "I_Se in MoSSe", "HSE06": 2.19, "r²SCAN+rVV10": 2.15, "rev-vdW-DF2": 2.11}, {"member": "I_S in WSSe", "HSE06": 2.72, "r²SCAN+rVV10": 2.72, "rev-vdW-DF2": 2.64}, {"member": "I_Se in WSSe", "HSE06": 2.65, "r²SCAN+rVV10": 2.6, "rev-vdW-DF2": 2.48}, {"member": "I_Te in WTe₂", "note": "In rev-vdW-DF2 a carrier spreads over the cell, unlike in HSE06.", "HSE06": 1.55, "r²SCAN+rVV10": 1.49, "rev-vdW-DF2": 1.42}, {"member": "I_S in PdS₂", "HSE06": 1.25, "r²SCAN+rVV10": 1.17, "rev-vdW-DF2": 1.16}, {"member": "I_S in TiS₃", "note": "The defect overlaps its images, so this value depends on the cell's size. In r²SCAN+rVV10 it moves by +0.18 eV from Γ to the zone's boundary. In r²SCAN+rVV10 and rev-vdW-DF2 a carrier spreads over the cell, unlike in HSE06.", "HSE06": 0.81, "r²SCAN+rVV10": 0.82, "rev-vdW-DF2": 0.71}], "agreement": {"margin": 0.1, "all methods": {"on_each_member's_sign": {"agree": 29, "disagree": 0, "too_close_to_tell": 1}, "on_each_pair's_order": {"agree": 375, "disagree": 11, "too_close_to_tell": 49}}, "r²SCAN+rVV10 against HSE06": {"on_each_member's_sign": {"agree": 30, "disagree": 0}, "on_each_pair's_order": {"agree": 391, "disagree": 0, "too_close_to_tell": 44}, "mean_difference": 0.0157, "mean_absolute_difference_as_percent_of_the_mean_size": 3.8, "mean_absolute_difference_in_changes_between_members_as_percent_of_their_mean_size": 9.7}, "rev-vdW-DF2 against HSE06": {"on_each_member's_sign": {"agree": 29, "disagree": 0, "too_close_to_tell": 1}, "on_each_pair's_order": {"agree": 379, "disagree": 9, "too_close_to_tell": 47}, "mean_difference": -0.129, "mean_absolute_difference_as_percent_of_the_mean_size": 9.0, "mean_absolute_difference_in_changes_between_members_as_percent_of_their_mean_size": 16.3}}}, {"quantity": "the (+1/0) level, in eV above the middle of each method's own gap", "methods_and_checks": ["Plane-wave DFT, of single defects or pairs in free-standing monolayers, in cells of 72 to 252 sites at Γ, with no spin–orbit coupling. Each charge's lowest shape and spin was searched for, and charged cells are corrected to a lone defect. HSE06, r²SCAN+rVV10 and rev-vdW-DF2 are relaxed on their own lattices. The screened hybrid, whose exact exchange follows the sheet's screening, is a single point on HSE06's structure. X_Y is X on a site of Y, v a vacancy, ad an adatom and i an interstitial. The levels missed their lab check, by about 15% of the gap against 12 that were measured on substrates, and ordered those no better than chance. HSE06's type of doping was right in 24 of 26 cases. No formation energy was checked against a measurement."], "members": [{"member": "I_S in MoS₂", "note": "HSE06's gap is 2.22 eV.", "HSE06": 0.21, "screened hybrid": 0.2, "r²SCAN+rVV10": 0.19, "rev-vdW-DF2": 0.2}, {"member": "I_S in WS₂", "note": "HSE06's gap is 2.36 eV.", "HSE06": 0.24, "screened hybrid": 0.22, "r²SCAN+rVV10": 0.22, "rev-vdW-DF2": 0.18}, {"member": "I_Se in WSe₂", "note": "HSE06's gap is 2.08 eV.", "HSE06": 0.25, "screened hybrid": 0.23, "r²SCAN+rVV10": 0.23, "rev-vdW-DF2": 0.19}, {"member": "I_Se in MoSe₂", "note": "HSE06's gap is 1.98 eV.", "HSE06": 0.17, "screened hybrid": 0.2, "r²SCAN+rVV10": 0.19, "rev-vdW-DF2": 0.19}, {"member": "I_Te in MoTe₂", "note": "HSE06's gap is 1.57 eV.", "HSE06": 0.05, "screened hybrid": 0.14, "r²SCAN+rVV10": 0.15, "rev-vdW-DF2": 0.23}, {"member": "I_N in h-BN", "note": "HSE06's gap is 5.67 eV.", "HSE06": -2.62, "screened hybrid": -2.34, "r²SCAN+rVV10": -2.75, "rev-vdW-DF2": -2.59}, {"member": "I_Se in InSe", "note": "HSE06's gap is 2.27 eV. A carrier spreads over the cell, so this is a shallow, band-like level whose depth is mostly set by the cell's size, above all in the screened hybrid. In r²SCAN+rVV10 it moves by +0.02 eV from Γ to the zone's boundary. At the charge 0, r²SCAN+rVV10 has another shape or spin than HSE06, and rev-vdW-DF2 starts from that. In the screened hybrid the charge 0 is never the lowest (negative U).", "HSE06": 0.76, "screened hybrid": 0.85, "r²SCAN+rVV10": 0.67, "rev-vdW-DF2": 0.38}, {"member": "I_S in HfS₂", "note": "HSE06's gap is 2.18 eV. A carrier spreads over the cell, so this is a shallow, band-like level whose depth is mostly set by the cell's size, above all in the screened hybrid. In r²SCAN+rVV10 it moves by +0.07 eV from Γ to the zone's boundary.", "HSE06": 0.8, "screened hybrid": 0.83, "r²SCAN+rVV10": 0.57, "rev-vdW-DF2": 0.38}, {"member": "I_S in ZrS₂", "note": "HSE06's gap is 2.05 eV. A carrier spreads over the cell, so this is a shallow, band-like level whose depth is mostly set by the cell's size, above all in the screened hybrid. In r²SCAN+rVV10 it moves by +0.07 eV from Γ to the zone's boundary.", "HSE06": 0.77, "screened hybrid": 0.77, "r²SCAN+rVV10": 0.55, "rev-vdW-DF2": 0.36}, {"member": "I_Se in HfSe₂", "note": "HSE06's gap is 1.36 eV. A carrier spreads over the cell, so this is a shallow, band-like level whose depth is mostly set by the cell's size, above all in the screened hybrid. In r²SCAN+rVV10 it moves by +0.07 eV from Γ to the zone's boundary.", "HSE06": 0.44, "screened hybrid": 0.45, "r²SCAN+rVV10": 0.27, "rev-vdW-DF2": 0.09}, {"member": "I_Se in PtSe₂", "note": "HSE06's gap is 1.98 eV.", "HSE06": -0.02, "screened hybrid": 0.01, "r²SCAN+rVV10": -0.01, "rev-vdW-DF2": 0.02}, {"member": "I_S in PtS₂", "note": "HSE06's gap is 2.69 eV.", "HSE06": 0.03, "screened hybrid": 0.01, "r²SCAN+rVV10": 0.01, "rev-vdW-DF2": 0.03}, {"member": "I_S in SnS₂", "note": "HSE06's gap is 2.52 eV. In rev-vdW-DF2 a carrier spreads over the cell, unlike in HSE06.", "HSE06": 0.75, "screened hybrid": 0.77, "r²SCAN+rVV10": 0.55, "rev-vdW-DF2": 0.34}, {"member": "I_Se in SnSe₂", "note": "HSE06's gap is 1.52 eV. A carrier spreads over the cell, so this is a shallow, band-like level whose depth is mostly set by the cell's size, above all in the screened hybrid. In r²SCAN+rVV10 it moves by +0.16 eV from Γ to the zone's boundary.", "HSE06": 0.39, "screened hybrid": 0.42, "r²SCAN+rVV10": 0.21, "rev-vdW-DF2": 0.03}, {"member": "I_Se in PdSe₂", "note": "HSE06's gap is 2.21 eV.", "HSE06": -0.83, "screened hybrid": -0.9, "r²SCAN+rVV10": -0.93, "rev-vdW-DF2": -0.81}, {"member": "I_Se in GaSe", "note": "HSE06's gap is 2.85 eV.", "HSE06": 0.55, "screened hybrid": 0.51, "r²SCAN+rVV10": 0.4, "rev-vdW-DF2": 0.57}, {"member": "I_S in GaS", "note": "HSE06's gap is 3.24 eV.", "HSE06": 0.62, "screened hybrid": 0.59, "r²SCAN+rVV10": 0.5, "rev-vdW-DF2": 0.51}, {"member": "I_Te in GaTe", "note": "HSE06's gap is 2.17 eV.", "HSE06": 0.46, "screened hybrid": 0.43, "r²SCAN+rVV10": 0.39, "rev-vdW-DF2": 0.42}, {"member": "I_O in SnO", "note": "HSE06's gap is 3.99 eV. At the charge +1 the same atoms were 1.3 eV lower as another defect, in r²SCAN+rVV10's rough search, which isn't counted. At the charge 0 the same atoms were 1.3 eV lower as another defect, in HSE06, which isn't counted.", "HSE06": 0.23, "screened hybrid": 0.22, "r²SCAN+rVV10": 0.12, "rev-vdW-DF2": 0.19}, {"member": "I_S in SnS", "note": "HSE06's gap is 2.23 eV. At the charge 0, r²SCAN+rVV10 has another shape or spin than HSE06, and rev-vdW-DF2 starts from that. In HSE06 the charge 0 is never the lowest (negative U).", "HSE06": 0.64, "screened hybrid": 0.62, "r²SCAN+rVV10": 0.44, "rev-vdW-DF2": 0.39}, {"member": "I_Se in SnSe", "note": "HSE06's gap is 1.60 eV. A carrier spreads over the cell, so this is a shallow, band-like level whose depth is mostly set by the cell's size, above all in the screened hybrid. In r²SCAN+rVV10 it moves by +0.01 eV from Γ to the zone's boundary. In HSE06 the charge 0 is never the lowest (negative U).", "HSE06": 0.54, "screened hybrid": 0.61, "r²SCAN+rVV10": 0.43, "rev-vdW-DF2": 0.33}, {"member": "I_S in GeS", "note": "HSE06's gap is 2.46 eV.", "HSE06": 0.03, "screened hybrid": 0.01, "r²SCAN+rVV10": -0.05, "rev-vdW-DF2": 0.21}, {"member": "I_Se in GeSe", "note": "HSE06's gap is 1.91 eV.", "HSE06": 0.12, "screened hybrid": 0.04, "r²SCAN+rVV10": 0.0, "rev-vdW-DF2": 0.21}, {"member": "I_S in MoSSe", "note": "HSE06's gap is 2.10 eV.", "HSE06": 0.28, "screened hybrid": 0.3, "r²SCAN+rVV10": 0.27, "rev-vdW-DF2": 0.28}, {"member": "I_Se in MoSSe", "note": "HSE06's gap is 2.10 eV.", "HSE06": 0.13, "screened hybrid": 0.13, "r²SCAN+rVV10": 0.13, "rev-vdW-DF2": 0.14}, {"member": "I_S in WSSe", "note": "HSE06's gap is 2.24 eV.", "HSE06": 0.35, "screened hybrid": 0.33, "r²SCAN+rVV10": 0.33, "rev-vdW-DF2": 0.27}, {"member": "I_Se in WSSe", "note": "HSE06's gap is 2.24 eV.", "HSE06": 0.17, "screened hybrid": 0.16, "r²SCAN+rVV10": 0.16, "rev-vdW-DF2": 0.13}, {"member": "I_Te in WTe₂", "note": "HSE06's gap is 1.53 eV. In rev-vdW-DF2 a carrier spreads over the cell, unlike in HSE06.", "HSE06": 0.21, "screened hybrid": 0.24, "r²SCAN+rVV10": 0.22, "rev-vdW-DF2": 0.23}, {"member": "I_S in PdS₂", "note": "HSE06's gap is 2.19 eV.", "HSE06": -0.94, "screened hybrid": -1.0, "r²SCAN+rVV10": -1.05, "rev-vdW-DF2": -0.95}, {"member": "I_S in TiS₃", "note": "HSE06's gap is 1.09 eV. The defect overlaps its images, so this value depends on the cell's size. In r²SCAN+rVV10 it moves by +0.12 eV from Γ to the zone's boundary. In r²SCAN+rVV10, rev-vdW-DF2 and r²SCAN+rVV10 with spin–orbit coupling a carrier spreads over the cell, unlike in HSE06.", "HSE06": 0.02, "screened hybrid": 0.02, "r²SCAN+rVV10": -0.08, "rev-vdW-DF2": -0.16}], "agreement": {"margin": 0.1, "all methods": {"on_each_member's_sign": {"agree": 22, "disagree": 0, "too_close_to_tell": 8}, "on_each_pair's_order": {"agree": 262, "disagree": 27, "too_close_to_tell": 146}}, "screened hybrid against HSE06": {"on_each_member's_sign": {"agree": 24, "disagree": 0, "too_close_to_tell": 6}, "on_each_pair's_order": {"agree": 344, "disagree": 0, "too_close_to_tell": 91}, "mean_difference": 0.009, "mean_absolute_difference_as_percent_of_the_mean_size": 8.7, "mean_absolute_difference_in_changes_between_members_as_percent_of_their_mean_size": 10.5}, "r²SCAN+rVV10 against HSE06": {"on_each_member's_sign": {"agree": 24, "disagree": 0, "too_close_to_tell": 6}, "on_each_pair's_order": {"agree": 326, "disagree": 0, "too_close_to_tell": 109}, "mean_difference": -0.0823, "mean_absolute_difference_as_percent_of_the_mean_size": 20.2, "mean_absolute_difference_in_changes_between_members_as_percent_of_their_mean_size": 16.1}, "rev-vdW-DF2 against HSE06": {"on_each_member's_sign": {"agree": 23, "disagree": 0, "too_close_to_tell": 7}, "on_each_pair's_order": {"agree": 268, "disagree": 25, "too_close_to_tell": 142}, "mean_difference": -0.0937, "mean_absolute_difference_as_percent_of_the_mean_size": 29.6, "mean_absolute_difference_in_changes_between_members_as_percent_of_their_mean_size": 33.0}}}, {"quantity": "the (0/-1) level, in eV above the middle of each method's own gap", "methods_and_checks": ["Plane-wave DFT, of single defects or pairs in free-standing monolayers, in cells of 72 to 252 sites at Γ, with no spin–orbit coupling. Each charge's lowest shape and spin was searched for, and charged cells are corrected to a lone defect. HSE06, r²SCAN+rVV10 and rev-vdW-DF2 are relaxed on their own lattices. The screened hybrid, whose exact exchange follows the sheet's screening, is a single point on HSE06's structure. X_Y is X on a site of Y, v a vacancy, ad an adatom and i an interstitial. The levels missed their lab check, by about 15% of the gap against 12 that were measured on substrates, and ordered those no better than chance. HSE06's type of doping was right in 24 of 26 cases. No formation energy was checked against a measurement."], "members": [{"member": "I_S in MoS₂", "note": "HSE06's gap is 2.22 eV.", "HSE06": 1.1, "screened hybrid": 1.08, "r²SCAN+rVV10": 1.04, "rev-vdW-DF2": 1.06}, {"member": "I_S in WS₂", "note": "HSE06's gap is 2.36 eV.", "HSE06": 1.21, "screened hybrid": 1.17, "r²SCAN+rVV10": 1.18, "rev-vdW-DF2": 1.13}, {"member": "I_Se in WSe₂", "note": "HSE06's gap is 2.08 eV.", "HSE06": 1.08, "screened hybrid": 1.05, "r²SCAN+rVV10": 1.02, "rev-vdW-DF2": 0.96}, {"member": "I_Se in MoSe₂", "note": "HSE06's gap is 1.98 eV.", "HSE06": 0.9, "screened hybrid": 0.89, "r²SCAN+rVV10": 0.9, "rev-vdW-DF2": 0.91}, {"member": "I_Te in MoTe₂", "note": "HSE06's gap is 1.57 eV.", "HSE06": 0.62, "screened hybrid": 0.7, "r²SCAN+rVV10": 0.69, "rev-vdW-DF2": 0.75}, {"member": "I_N in h-BN", "note": "HSE06's gap is 5.67 eV.", "HSE06": 2.4, "screened hybrid": 2.64, "r²SCAN+rVV10": 2.01, "rev-vdW-DF2": 2.12}, {"member": "I_Se in InSe", "note": "HSE06's gap is 2.27 eV. A carrier spreads over the cell at one of the two charges, so this value depends on the cell's size. In r²SCAN+rVV10 it moves by +0.01 eV from Γ to the zone's boundary. At the charge 0, r²SCAN+rVV10 has another shape or spin than HSE06, and rev-vdW-DF2 starts from that. In the screened hybrid the charge 0 is never the lowest (negative U).", "HSE06": 0.85, "screened hybrid": 0.8, "r²SCAN+rVV10": 0.67, "rev-vdW-DF2": 1.04}, {"member": "I_S in HfS₂", "note": "No such level was found in or near the gap."}, {"member": "I_S in ZrS₂", "note": "No such level was found in or near the gap."}, {"member": "I_Se in HfSe₂", "note": "No such level was found in or near the gap."}, {"member": "I_Se in PtSe₂", "note": "HSE06's gap is 1.98 eV.", "HSE06": 0.87, "screened hybrid": 0.88, "r²SCAN+rVV10": 0.86, "rev-vdW-DF2": 0.85}, {"member": "I_S in PtS₂", "note": "HSE06's gap is 2.69 eV.", "HSE06": 1.05, "screened hybrid": 1.01, "r²SCAN+rVV10": 1.02, "rev-vdW-DF2": 1.01}, {"member": "I_S in SnS₂", "note": "HSE06's gap is 2.52 eV. The defect overlaps its images, so this value depends on the cell's size. In r²SCAN+rVV10 it moves by +0.20 eV from Γ to the zone's boundary.", "HSE06": 1.28, "screened hybrid": 1.33, "r²SCAN+rVV10": 1.13}, {"member": "I_Se in SnSe₂", "note": "No such level was found in or near the gap."}, {"member": "I_Se in PdSe₂", "note": "HSE06's gap is 2.21 eV.", "HSE06": 0.65, "screened hybrid": 0.63, "r²SCAN+rVV10": 0.54, "rev-vdW-DF2": 0.49}, {"member": "I_Se in GaSe", "note": "HSE06's gap is 2.85 eV.", "HSE06": 0.74, "screened hybrid": 0.82, "r²SCAN+rVV10": 0.6, "rev-vdW-DF2": 0.64}, {"member": "I_S in GaS", "note": "HSE06's gap is 3.24 eV.", "HSE06": 0.72, "screened hybrid": 0.82, "r²SCAN+rVV10": 0.62, "rev-vdW-DF2": 0.46}, {"member": "I_Te in GaTe", "note": "HSE06's gap is 2.17 eV.", "HSE06": 0.68, "screened hybrid": 0.72, "r²SCAN+rVV10": 0.66, "rev-vdW-DF2": 0.53}, {"member": "I_O in SnO", "note": "HSE06's gap is 3.99 eV. At the charge -1, r²SCAN+rVV10 has another shape or spin than HSE06, and rev-vdW-DF2 starts from that. At the charge 0 the same atoms were 1.3 eV lower as another defect, in HSE06, which isn't counted. At the charge -1 the same atoms were 1.2 eV lower as another defect, in HSE06, which isn't counted.", "HSE06": 0.62, "screened hybrid": 0.76, "r²SCAN+rVV10": 0.69, "rev-vdW-DF2": 0.65}, {"member": "I_S in SnS", "note": "HSE06's gap is 2.23 eV. At the charge 0, r²SCAN+rVV10 has another shape or spin than HSE06, and rev-vdW-DF2 starts from that. At the charge -1, r²SCAN+rVV10 has another shape or spin than HSE06, and rev-vdW-DF2 starts from that. In HSE06 the charge 0 is never the lowest (negative U).", "HSE06": 0.38, "screened hybrid": 0.38, "r²SCAN+rVV10": 0.36, "rev-vdW-DF2": 0.36}, {"member": "I_Se in SnSe", "note": "HSE06's gap is 1.60 eV. A carrier spreads over the cell at one of the two charges, so this value depends on the cell's size. In r²SCAN+rVV10 it moves by -0.01 eV from Γ to the zone's boundary. In HSE06 the charge 0 is never the lowest (negative U).", "HSE06": 0.24, "screened hybrid": 0.1, "r²SCAN+rVV10": 0.23, "rev-vdW-DF2": 0.26}, {"member": "I_S in GeS", "note": "HSE06's gap is 2.46 eV. At the charge -1 the same atoms were 0.4 eV lower as another defect, in HSE06, which isn't counted.", "HSE06": 0.44, "screened hybrid": 0.45, "r²SCAN+rVV10": 0.41, "rev-vdW-DF2": 0.34}, {"member": "I_Se in GeSe", "note": "HSE06's gap is 1.91 eV.", "HSE06": 0.18, "screened hybrid": 0.2, "r²SCAN+rVV10": 0.21, "rev-vdW-DF2": 0.09}, {"member": "I_S in MoSSe", "note": "HSE06's gap is 2.10 eV.", "HSE06": 1.08, "screened hybrid": 1.06, "r²SCAN+rVV10": 1.02, "rev-vdW-DF2": 1.03}, {"member": "I_Se in MoSSe", "note": "HSE06's gap is 2.10 eV.", "HSE06": 0.9, "screened hybrid": 0.89, "r²SCAN+rVV10": 0.9, "rev-vdW-DF2": 0.91}, {"member": "I_S in WSSe", "note": "HSE06's gap is 2.24 eV.", "HSE06": 1.24, "screened hybrid": 1.21, "r²SCAN+rVV10": 1.15, "rev-vdW-DF2": 1.07}, {"member": "I_Se in WSSe", "note": "HSE06's gap is 2.24 eV. At the charge -1 the same atoms were 0.3 eV lower as another defect, in r²SCAN+rVV10's rough search, which isn't counted.", "HSE06": 1.01, "screened hybrid": 0.97, "r²SCAN+rVV10": 1.0, "rev-vdW-DF2": 0.99}, {"member": "I_Te in WTe₂", "note": "HSE06's gap is 1.53 eV. In rev-vdW-DF2 a carrier spreads over the cell, unlike in HSE06.", "HSE06": 0.74, "screened hybrid": 0.66, "r²SCAN+rVV10": 0.63, "rev-vdW-DF2": 0.54}, {"member": "I_S in PdS₂", "note": "HSE06's gap is 2.19 eV.", "HSE06": 0.71, "screened hybrid": 0.71, "r²SCAN+rVV10": 0.6, "rev-vdW-DF2": 0.54}, {"member": "I_S in TiS₃", "note": "HSE06's gap is 1.09 eV. In r²SCAN+rVV10 and r²SCAN+rVV10 with spin–orbit coupling a carrier spreads over the cell, unlike in HSE06. At the charge -1 the carrier is lower when spread over the cell in r²SCAN+rVV10, where a higher state that holds it is counted.", "HSE06": 0.83, "screened hybrid": 0.71, "r²SCAN+rVV10": 0.65}], "agreement": {"margin": 0.1, "all methods": {"on_each_member's_sign": {"agree": 24, "disagree": 0, "too_close_to_tell": 2}, "on_each_pair's_order": {"agree": 226, "disagree": 8, "too_close_to_tell": 91}}, "screened hybrid against HSE06": {"on_each_member's_sign": {"agree": 25, "disagree": 0, "too_close_to_tell": 1}, "on_each_pair's_order": {"agree": 249, "disagree": 1, "too_close_to_tell": 75}, "mean_difference": 0.00462, "mean_absolute_difference_as_percent_of_the_mean_size": 6.3, "mean_absolute_difference_in_changes_between_members_as_percent_of_their_mean_size": 19.3}, "r²SCAN+rVV10 against HSE06": {"on_each_member's_sign": {"agree": 26, "disagree": 0}, "on_each_pair's_order": {"agree": 255, "disagree": 0, "too_close_to_tell": 70}, "mean_difference": -0.0665, "mean_absolute_difference_as_percent_of_the_mean_size": 9.2, "mean_absolute_difference_in_changes_between_members_as_percent_of_their_mean_size": 22.7}, "rev-vdW-DF2 against HSE06": {"on_each_member's_sign": {"agree": 23, "disagree": 0, "too_close_to_tell": 1}, "on_each_pair's_order": {"agree": 206, "disagree": 3, "too_close_to_tell": 67}, "mean_difference": -0.07, "mean_absolute_difference_as_percent_of_the_mean_size": 12.1, "mean_absolute_difference_in_changes_between_members_as_percent_of_their_mean_size": 28.6}}}]}